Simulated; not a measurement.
{"formula": "Ba2TaVO6", "space_group": "I4/mmm", "property": "band gap and magnetic moments under pressure", "method": {"name": "r²SCAN+U (U = 1 eV on V), from cells of slightly less and more volume with the shape and atoms relaxed, at 0 K", "program": "dft", "known_error": "In our tests of r²SCAN on nine mostly stiff crystals without moments, the gap's dE/d ln V was on average 1.0 eV from the measured one and its dE/dP 7 meV per GPa, though a soft crystal's error per GPa can be many times that, and those tests say nothing of a magnet's slopes."}, "notes": ["The slopes leave out spin–orbit coupling, which can change them.", "The remaining notes are on the crystal's structure and ground state.", "In our tests on oxides, the gap in r²SCAN with a U missed measured ones by 0.5 eV on average, and was about as often too wide as too narrow.", "r²SCAN+U can choose the wrong magnetic order, or give one to a crystal that really has none.", "With a U, an order of the d orbitals can distort a crystal far more than it really does."], "caution": "The crystal's structure or ground state is in some doubt; see the notes after the results.", "values": {"gap_slope_with_pressure_meV_per_GPa": -20.7, "gap_slope_with_log_volume_eV": 3.46, "least_direct_gap_slope_with_log_volume_eV": 2.94, "log_moment_slope_with_log_volume": 0.37, "hydrostatic_bulk_modulus_GPa": 167}, "structure": {"cell": {"a": 5.687, "c": 8.227}, "sites": [["Ba", "4d", 0, 0.5, 0.25], ["Ta", "2a", 0, 0, 0], ["V", "2b", 0, 0, 0.5], ["O", "4e", 0, 0, 0.2422], ["O", "8h", 0.2492, 0.2492, 0]], "relaxed_in": "r²SCAN+U (U = 1 eV on V)", "starting_structure": "a calculated one from the Alexandria database"}, "ground_state": {"method": "r²SCAN+U", "program": "dft", "energy_above_hull_meV_per_atom": 0, "band_gap_eV": 0.75, "band_gap_with_spin_orbit_eV": 0.75, "magnetic_order": "antiferromagnetic"}, "notes_on_the_results": {"notes": ["With 2% less and more volume (steps of 0.02 in ln V), and the shape and atoms relaxed, in the same magnetic order, the pressure changes by +3.51 and −3.19 GPa, which is a bulk modulus of 167 GPa. Each 1% of volume changes a by 0.30% and c by 0.40%.", "The r²SCAN+U gap changes by −71 meV when squeezed and by +67 meV when stretched, so dE/d ln V is 3.46 eV and dE/dP is −20.7 meV per GPa.", "The least direct gap changes by −61 meV when squeezed and by +56 meV when stretched, so its dE/d ln V is 2.94 eV and its dE/dP is −17.5 meV per GPa.", "The integral of the spin density's size, which is 0.21 μB per atom, changes by −0.75% when squeezed and by +0.74% when stretched, so d ln m/d ln V is 0.37.", "The remaining notes are on the crystal's structure and ground state.", "The crystal's relaxation began in space group Fm-3m with 10 atoms in the primitive cell, and didn't keep that symmetry.", "The lowest calculated mixture of competing phases rests on the fitted energy of V, with which that metal's compounds are usually off by 0.1 eV for each of its atoms, and seldom by over 0.3. Alloys and other metal-rich compounds of V are left out in r²SCAN+U, and one of them might lower the mixture.", "Against the structure on which the magnetic orders were first compared, the lowest one's relaxation strains the crystal by up to 1.6%."]}, "run_times": {"this_property": ["r²SCAN+U relaxation in a fixed cell, 5 runs (20 atoms, 150 k-points, spin-polarised): from 11 s (1 step) to 28 s (4 steps) on 16 vCPUs (AMD EPYC), summing to 85 s.", "r²SCAN+U single point with band energies, 3 runs (20 atoms, 150 k-points, spin-polarised): from 14 s (bands at 16 k-points) to 18 s (bands at 27 k-points) on 16 vCPUs (AMD EPYC), summing to 47 s.", "Together these used 35 vCPU-minutes."]}}